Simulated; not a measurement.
{"formula": "Rb2CuCl7", "space_group": "I4/mmm", "property": "relaxed structure and formation energy", "method": {"name": "r²SCAN+rVV10", "program": "dft"}, "notes": ["A learned potential took the relaxation's first steps, and DFT finished it. No distortion of lower symmetry was looked for, except any that an order of spins or orbitals brings, so the crystal may be unstable against one.", "The hull is built from a list of measured and predicted phases of these elements, in the same method. Most of those were relaxed by a learned potential and then loosely by DFT, which in a few left the potential's cell as it was.", "In our tests the cohesive energies of 22 transition metals missed by 0.4 eV per atom on average, and a compound carries its elements' errors in proportion.", "A label such as Cl1 counts that element's sites, in the structure's order.", "The formation energy is relative to bcc Rb, fcc Cu and Cl₂ molecules.", "DFT overbinds the Cl₃⁻ ion. In our test of the free ion, Cl⁻ and Cl₂ bind by 1.07 eV in CCSD(T), but by 1.50 in r²SCAN and 1.29 in HSE06. So a crystal that holds it can seem more stable than it is, by about that difference for each ion. In our tests on three salts of Br₃⁻ and I₃⁻, which are measured from the solid halogens, r²SCAN and HSE06 differed by under 0.1 eV, against 0.6 to 0.7 for those of F₃⁻.", "r²SCAN+rVV10 puts Cu's and Ag's filled d levels too high, so such a compound's gap is typically 1 to 2 eV too narrow, and can close."], "caution": "Some of these results are doubtful; see the notes after them.", "values": {"formation_energy_eV_per_atom": -1.245, "energy_above_hull_meV_per_atom": 21, "cohesive_energy_eV_per_atom": 2.74, "band_gap_eV": 0.94, "gap_is_direct": true, "least_direct_gap_eV": 0.94, "density_g_per_cm3": 2.96, "volume_Å3_per_atom": 27.1, "magnetic_order": "none", "dimensions_of_bonding": 3, "is_polar": false, "nearest_neighbours_Å": {"Cu–Cl": 2.18, "Cl–Cl": 2.28, "Rb–Cl": 3.64}, "neighbours": {"Rb": "12 Cl (8 at 3.64 and 4 at 3.66 Å) [RbCl₁₂ cuboctahedron]", "Cu": "6 Cl (4 at 2.18 and 2 at 2.80 Å)", "Cl1": "2 Cl at 2.28 Å (180° apart)", "Cl2": "1 Cl at 2.28 Å, 1 Cu at 2.80 Å (Cl–Cl–Cu 180°) and 4 Rb at 3.66 Å", "Cl3": "1 Cu at 2.18 Å and 4 Rb at 3.64 Å"}, "lowest_mixture_of_other_formulas": [{"formula": "RbCuCl3", "space_group": "I4/mcm", "share_of_atoms": 0.5, "formation_energy_eV_per_atom": -1.451, "structure_is_from": "the Materials Project"}, {"formula": "RbCl3", "space_group": "Pnma", "share_of_atoms": 0.4, "formation_energy_eV_per_atom": -1.3, "structure_is_by_analogy": true}, {"formula": "Cl2", "space_group": "Cmce", "share_of_atoms": 0.1, "formation_energy_eV_per_atom": -0.207, "structure_is_from": "the Materials Project"}], "energy_above_that_mixture_meV_per_atom": 21}, "structure": {"cell": {"a": 7.305, "c": 10.156}, "sites": [["Rb", "4d", 0, 0.5, 0.25], ["Cu", "2a", 0, 0, 0], ["Cl", "2b", 0, 0, 0.5], ["Cl", "4e", 0, 0, 0.2756], ["Cl", "8h", 0.2109, 0.2109, 0]], "relaxed_in": "r²SCAN+rVV10", "before_relaxation": {"source": "a calculated one from the Alexandria database", "space_group": "I4/mmm", "cell": {"a": 7.5, "c": 10.598}, "sites": [["Rb", "4d", 0, 0.5, 0.25], ["Cu", "2a", 0, 0, 0], ["Cl", "2b", 0, 0, 0.5], ["Cl", "4e", 0, 0, 0.2832], ["Cl", "8h", 0.2069, 0.2069, 0]]}}, "notes_on_the_results": {"notes": ["In a separate calculation of its elastic constants at 0 K, a strain lowered the structure's energy, so it came out mechanically unstable. These values are for it undistorted.", "Another structure of this formula, one built by analogy with a form of Rb₂AgCl₇, in space group C2/m, lies 5 meV per atom below the crystal. That structure has a formation energy of −1.250 eV per atom and 27.7 Å³ per atom, and is listed with 10 atoms in its primitive cell. On its own mesh of k-points, that structure's gap is 0.8 eV in r²SCAN+rVV10 (a full calculation, which looks between those k-points, may find it up to 1 eV narrower, or closed).", "The relaxed crystal is itself among the listed phases, one from Alexandria.", "No moments survive from a start with parallel spins.", "The band gap is direct, at the zone-boundary point k = (0.5, 0.5, 0.5). The valence bands are as high at a point near k = (0.33, 0.33, 0.56), to within 0.01 eV. Here k is in the reciprocal axes of the conventional cell."], "on_the_method": {"known_error": "On compounds with a large volume per atom in our tests, it missed measured formation enthalpies by 0.06 eV per atom and volumes by 1.7% on average. Its competing phases and elements may have used any of our builds. Put on one zero, their energies agreed within 0.13 meV per atom in nine of ten, but about one magnetic run in fifty ended in another state."}}, "run_times": {"relaxation_and_ground_state": ["The learned potential PET-MAD, first guess at the structure, which DFT may not use (10 atoms): 12 s on 4 vCPUs (Intel Xeon).", "r²SCAN+rVV10 single point, 2 runs (10 atoms): 13 s (5×5×5 k-mesh) and 16 s (3×3×3 k-mesh, spin-polarised) on 4 vCPUs (Intel Xeon).", "r²SCAN+rVV10 relaxation (10 atoms, 3×3×3 k-mesh, 6 steps): 18 s on 4 vCPUs (Intel Xeon).", "r²SCAN+rVV10 single point with band energies, 6 runs (10 atoms, 75 k-points): from 9 s to 19 s (both of those: bands at 11 k-points) on 4 vCPUs (Intel Xeon), summing to 93 s.", "Together these used 10 vCPU-minutes."]}}